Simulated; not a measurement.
{"formula": "NbRh2Ir", "space_group": "P4/mmm", "property": "optical response and colour of a metal", "method": {"name": "r²SCAN", "program": "dft", "known_error": "In our tests on 21 metals, its reflectance near 633 nm missed the measured one by 4 percentage points in the median, but by 19 to 28 in copper, TiN and AuAl₂, and in an earlier test by 38 in VN."}, "notes": ["The spectrum is that of independent particles, without local fields or spin–orbit coupling. The free electrons' damping isn't calculated, but taken as 0.1 eV. The transitions between bands are smeared by 0.1 eV, and their lifetimes, which would smooth peaks and dips, are left out.", "A reflectance is a flat surface's at normal incidence, and the colour is that of its mirror reflection in daylight. They and ε are means over polarisations. The film is free-standing and has that mean ε, and the sunlight is AM1.5G. The sphere is far smaller than the wavelength, and a value for a range is a mean over photon energy.", "The lowest plasmon is taken as the first energy at which ε₁ rises through zero with an ε₂ under 2, or under 5 if that zero is sharp. The strongest peak of energy loss can lie far higher. Over 8 eV ε₁ often grazes zero, so the plasmon can be many eV wide, and another zero could have counted. Its energy hasn't been tested against measurement."], "values": {"unscreened_plasma_energy_of_free_electrons_eV": 5.71, "least_unscreened_plasma_energy_over_polarisations_eV": 5.64, "polarisation_of_plasmon_and_onset": "none, as they are those of the mean ε", "lowest_plasmon_eV": 9.71, "interband_onset_eV": null, "reflectance_percent": {"450 nm": 67, "550 nm": 63, "633 nm": 65, "650 nm": 66}, "permittivity_at_633_nm": {"ε1": 6.7, "ε2": 49}, "interband_ε2": {"0.5 eV": 14, "0.75 eV": 31, "1 eV": 40, "1.25 eV": 40, "1.5 eV": 35, "2 eV": 45, "3 eV": 39, "5 eV": 9.4}, "colour_CIELAB": {"L*": 84, "a*": 1, "b*": -3, "C*": 3}, "sunlight_absorbed_by_an_opaque_piece_percent": 36, "daylight_through_a_10_nm_film_percent": 8, "width_of_hyperbolic_range_eV": 0.0, "absorption_of_a_small_sphere_in_water_um2_per_um3": {"400 to 700 nm": 5.7, "700 to 1350 nm": 2.7}, "mean_interband_ε2_from_800_to_2500_nm": 34}, "structure": {"cell": {"a": 3.867, "c": 3.899}, "sites": [["Nb", "1a", 0, 0, 0], ["Rh", "2e", 0, 0.5, 0.5], ["Ir", "1c", 0.5, 0.5, 0]], "relaxed_in": "r²SCAN", "starting_structure": "a calculated one from the Alexandria database"}, "ground_state": {"method": "r²SCAN", "program": "dft", "energy_above_hull_meV_per_atom": 3, "magnetic_order": "none"}, "notes_on_the_results": {"notes": ["The free electrons' plasma energy is 5.71 eV (5.6 across c and 5.9 along c). The mean ε₁ first rises through zero at 0.71 eV, but with an ε₂ of 36 that is too damped to count as a plasmon. The lowest zero that is sharp, or has little loss, is the plasmon at 9.71 eV.", "Up to 8 eV, the mean ε₂ of the transitions between bands has local peaks of 42 at 1.1 eV and 53 at 1.9 eV. It is already over 1 at 0.3 eV, the lowest energy that is looked at, so no onset is given. A clear window, in which it stays under 1 just above the plasmon, is looked for only where the plasmon lies under 5 eV.", "At 633 nm, depending on the polarisation, it reflects 67% across c and 62% along c, a contrast of 4 points by the unrounded values.", "The absorption of a small sphere of it in water has no strong, clear peak between 0.5 and 5 eV, but rises to 37 μm² per μm³ by 5 eV. The sphere's plasmon needs ε₁ near −3.5 and a small ε₂.", "From 2.50 eV to 2.80 eV, ε₁ is negative for one polarisation and positive for another. But to count as hyperbolic it has to be larger in size than ε₂ in both, and no such range is 0.05 eV wide. Within that stretch it comes nearest at 2.68 eV, where ε is −6.6 + 43i across c and 7.0 + 46i along c."]}, "run_times": {"this_property": ["r²SCAN single point with independent-particle optics (4 atoms, 1,008 k-points, 252-point k-mesh for the optics, 72 bands, k·p interpolation between the k-points): 34 s on 4 vCPUs (Intel Xeon)."]}}